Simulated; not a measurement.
{"fragment": "Ni(CH2CHCH2)2", "formula": "NiC6H10", "covered_by": "CH3*, 6 in the cell, or 6.4 a nm²", "face": "NiAl(110)", "about": "Part of a network of reactions for the thermal atomic layer deposition of NiAl on itself. The slab was cut from the crystal at rev-vdW-DF2's lattice (a = 2.881 Å), and is 6.2 Å thick, with its lowest 50% of atoms held and Al and Ni outermost. In rev-vdW-DF2 it had the lowest surface energy of 8 endings of 5 low-index faces that aren't polar, each in its smallest cell, at chemical potentials midway between those of the film's equilibria with its two neighbouring solids. In rev-vdW-DF2's tests of this slab with Cl, CO and an adatom, a finer k-mesh than the energies' moved an energy of adsorption by up to 0.02 eV (1.2%), a wider cell (where the site was the same) by 0.01 eV (1.1%), and more held layers by 0.04 eV (2.9%), where the percentages are of those energies' mean size.", "method": "Plane-wave PAW DFT in our DFT code. rev-vdW-DF2 made the structures and vibrations, from starts that learned potentials proposed, and r²SCAN+rVV10, optB88-vdW and RPBE are single points on those structures. optB88-vdW is close kin to rev-vdW-DF2, so their agreement shows little. RPBE has no dispersion, so it binds large fragments too weakly, to the slab and to each other. A star marks what is adsorbed. Energies are electronic, with no zero-point energy unless they say so. PET-MAD ran with D3 dispersion. The slab is Al32Ni32, with its lowest 32 atoms held, in a cell of 0.94 nm² by 25 Å, with a dipole correction. Its k-mesh is 2×2 shifted for structures and 3×3 for energies, which are extrapolated from a Gaussian smearing of 0.2 eV. Each energy had a search for lower electronic states. rev-vdW-DF2's also tested for a magnet, and the other methods have spin only where it found one. In a bond or a structure the slab's atoms are marked (s) and the layer's (l), and z is from the slab's highest atom under the layer alone. Atoms count as bonded within 1.22 times the sum of their covalent radii plus 0.1 Å, and hollows of different stacking aren't told apart. Wavenumbers are with the slab held still, so by the reduced mass the stretch of a bond to one of its atoms is too low, by up to about half where that atom is much the lighter. The layer is held still too, so the stretch of a heavy atom's bond to one of its light atoms can be several times too low. The layer's copies are spectators, and whatever the equation names is added to them. Every structure has that same count, which stay whole on the slab but are arranged anew, and its energy is taken against the layer alone, as its own search arranged it, which needn't be the lowest way. What is added can squeeze the spectators into the rest of a small cell, which can cost more than on a wide face at this coverage. Only a metal atom that is added, bare or in a complex, may bond to spectators, and not if one of its ligands is their like. Any other bond to one counts as another species, and so as another step. Whether such a layer would form, or last at a process's temperature, isn't tested here.", "the_layer_alone_in_rev-vdW-DF2": {"copies_by_their_bonds": {"C to 1 Al and 2 Ni": 4, "C to 1 Al": 2}}, "known_errors": ["Against 9 binding energies of H, O and small molecules on Ru, Rh and Ir, derived from measurements, the mean absolute error was 0.33 eV (29% of the mean size) in rev-vdW-DF2, 0.49 (43%) in r²SCAN+rVV10, 0.33 (29%) in optB88-vdW and 0.29 (25%) in RPBE. In rev-vdW-DF2, all of them were too strong. RPBE's error is mostly that of NH₃ and two alkanes, which it binds too weakly or not at all. In rev-vdW-DF2, 7 differences between them of over 0.2 eV (0.61 on average) were 25% off, and 100% had the right sign. So rev-vdW-DF2 missed our pass mark (0.2 eV and 25%, with differences under 50% off and 85% right in sign). Trends between faces are barely tested. No measured case had a halogen, a precursor or a large ligand, or was on Mo or a compound.", "In all 26 whole reactions that were checked against tabulated enthalpies (of metal halides, carbonyls and RuO₄), all four methods put the way from the gaseous precursor to the film too far uphill, by a mean 1.6 to 1.9 eV a molecule (47% to 57% of the mean size). Their spread doesn't show this error, and how it's shared among the steps is unknown.", "That check is of clean faces. Among spectators only two values were checked, water's binding among O on Ru and CO's barrier to burning among O on Rh (with 0.44 of a layer, against the measured 0.5), and the mean absolute error was 0.18 eV (20% of the mean size) in rev-vdW-DF2, 0.33 (37%) in r²SCAN+rVV10, 0.18 (21%) in optB88-vdW and 0.27 (30%) in RPBE. These are too few for a pass.", "A lower arrangement may exist. A fragment that is no step's reactant has seldom had such a start.", "Of 161 random states and tops on covered faces, a search twice as long from another seed found one lower by over 0.1 eV for 29 (18%), by 1.12 eV at most, and only a higher one for 25. It found one for 1 of the 2 that had none.", "In 14 random cases with no spin in the narrower cells, VASP's r²SCAN+rVV10 gave the saddles' heights over their two ends within 0.008 eV of this program's on average (1.0% of their mean size), and 0.04 eV at worst."], "search": "The learned potential PET-MAD relaxed 56 starts, and then 40 changes to the lowest. The starts brought the free molecule down onto the layer or into a hole in it, or took its poses from the clean face, so a lower form may lie behind a barrier. Another learned potential relaxed the lowest again. DFT relaxed 5 of the proposed structures.", "reaction": "Ni(CH2CHCH2)2(g) → Ni(CH2CHCH2)2*", "its_energy_eV": {"covered": {"rev-vdW-DF2": -0.59, "r²SCAN+rVV10": -0.61, "optB88-vdW": -0.8, "RPBE": 0.34, "range": "1.14 eV, 195% of their mean size (0.21 eV without RPBE)", "signs": "differ, but only by RPBE's"}, "clean": {"rev-vdW-DF2": -0.97, "r²SCAN+rVV10": -1.1, "optB88-vdW": -0.99, "RPBE": 0.56}}, "rise_from_the_clean_face_eV": {"rev-vdW-DF2": 0.38, "r²SCAN+rVV10": 0.49, "optB88-vdW": 0.2, "RPBE": -0.22, "range": "0.71 eV, 220% of their mean size (0.29 eV without RPBE)", "signs": "differ, but only by RPBE's"}, "in_rev-vdW-DF2": {"bonded": "it lies clear of the slab", "bonded_on_the_clean_face": "Ni to 2 Al and 2 Ni; C to 1 Al (×2)", "bonds_to_the_slab_Å": "none, and the nearest contact is 3.22 Å", "own_bonds_Å": {"Ni1–C2": 2.01, "Ni1–C5": 1.97, "C2–C5": 1.42, "Ni1–C7": 2.01, "C5–C7": 1.41, "Ni1–C10": 2.02, "Ni1–C13": 1.96, "C10–C13": 1.41, "Ni1–C15": 2.01, "C13–C15": 1.42}, "bader_charge_e": -0.03, "bader_charges_e": {"Ni1": 0.52, "C2": -0.15, "C5": -0.08, "C7": -0.14, "C10": -0.15, "C13": -0.09, "C15": -0.16}, "work_function_eV": {"the_layer_alone": 3.91, "with_it": 3.9}, "wavenumbers_cm-1": "25 36 47 48 58 73 112 135 152 325 375 380 396 407 453 475 500 671 705 748 759 833 868 876 891 895 896 957 981 1001 1005 1203 1203 1204 1208 1373 1378 1442 1450 1476 1486 2973 2982 3010 3015 3019 3031 3090 3096 3100 3110", "to_the_nearest_spectators_Å": ["H17–H(l) 2.24", "H6–H(l) 2.51", "H12–H(l) 2.68"], "structure_Å": "Ni1 0.00 0.00 4.49; C2 -1.01 -1.53 5.31; H3 -1.22 -1.13 6.30; H4 -1.85 -2.02 4.81; C5 0.32 -1.89 4.94; H6 0.46 -2.55 4.09; C7 1.42 -1.12 5.38; H8 2.40 -1.29 4.94; H9 1.42 -0.66 6.38; C10 1.04 1.51 3.66; H11 1.19 1.11 2.65; H12 1.93 1.96 4.11; C13 -0.24 1.91 4.10; H14 -0.32 2.57 4.97; C15 -1.40 1.20 3.69; H16 -2.36 1.40 4.17; H17 -1.46 0.81 2.66; H(l) -3.11 -0.25 1.58; H(l) 2.27 -2.90 2.38; H(l) 2.61 3.91 2.42"}, "notes": ["Ni(CH2CHCH2)2* is bound differently on the clean face (Ni to 2 Al and 2 Ni; C to 1 Al (×2)), so the two faces' values are of unlike states."], "run_times": ["a search for a fragment's layers with the learned potential PET-MAD (128 atoms): 3,520 s on 16 vCPUs (AMD EPYC).", "anneals by molecular dynamics, and relaxations with a learned potential, and not DFT (88 atoms): 112 s on one shared H100.", "relaxations with a learned potential, and not DFT, 2 runs (88 to 105 atoms): 1 to 2 s each on one shared H100.", "rev-vdW-DF2 relaxation of a slab in our DFT code, 10 runs (88 to 105 atoms): 38 to 272 s each on 16 vCPUs (AMD EPYC, Intel Xeon).", "rev-vdW-DF2 single point on a slab in our DFT code, with a search for lower electronic states, 7 runs (88 to 105 atoms): 23 to 207 s each on 16 vCPUs (AMD EPYC, Intel Xeon).", "a search for a fragment's poses with the learned potential PET-MAD (81 atoms): 449 s on 16 vCPUs (AMD EPYC).", "a search for a fragment's poses among spectators with the learned potential PET-MAD (105 atoms): 1,064 s on 16 vCPUs (Intel Xeon).", "r²SCAN+rVV10 single point on a slab in our DFT code, with a search for lower electronic states, 4 runs (88 to 105 atoms): 136 to 279 s each on 16 vCPUs (AMD EPYC, Intel Xeon).", "optB88-vdW single point on a slab in our DFT code, with a search for lower electronic states, 4 runs (88 to 105 atoms): 32 to 112 s each on 16 vCPUs (AMD EPYC, Intel Xeon).", "RPBE single point on a slab in our DFT code, with a search for lower electronic states, 4 runs (88 to 105 atoms): 23 to 31 s each on 16 vCPUs (AMD EPYC).", "rev-vdW-DF2 force constants of an adsorbate by finite differences in our DFT code, 3 runs (105 atoms): 419 to 758 s each on 16 vCPUs (Intel Xeon).", "rev-vdW-DF2 relaxation with a molecule's height held in our DFT code, with the learned potential PET-MAD choosing the steps, 2 runs (105 atoms): 108 to 184 s each on 16 vCPUs (AMD EPYC)."]}